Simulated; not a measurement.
{"formula": "Ca3Pd6Bi5", "space_group": "Immm", "property": "relaxed structure and formation energy", "method": {"name": "r²SCAN", "program": "dft", "known_error": "On compounds other than oxides and halides in our tests, it missed measured formation enthalpies by 0.06 eV per atom and volumes by 1.6% on average. Its competing phases and elements may have used any of our builds. Put on one zero, their energies agreed within 0.13 meV per atom in nine of ten, but about one magnetic run in fifty ended in another state."}, "notes": ["A learned potential took the relaxation's first steps, and DFT finished it. No distortion of lower symmetry was looked for, except any that an order of spins or orbitals brings, so the crystal may be unstable against one.", "The values with spin–orbit coupling rest on a further run, with no atom moved. All the others leave it out. In our tests on four compounds of Pb, formation energies lay 0.12 eV per atom below measured enthalpies on average without the coupling, and 0.03 below with it.", "The hull is built from a list of measured and predicted phases of these elements, in the same method. Most of those were relaxed by a learned potential and then loosely by DFT, which in a few left the potential's cell as it was.", "In our tests the cohesive energies of 22 transition metals missed by 0.4 eV per atom on average, and a compound carries its elements' errors in proportion.", "Without spin–orbit coupling, which lowers free atoms of Tl, Pb, Bi and Po, the cohesive energy is too high.", "The states at the Fermi level are averaged over about 0.1 eV.", "A label such as Ca1 counts that element's sites, in the structure's order.", "The formation energy is relative to fcc Ca, fcc Pd (ferromagnetic in r²SCAN, unlike the real metal; the moments lower that metal by about 10 meV per Pd atom) and rhombohedral Bi.", "Our list of phases has no other structure of this formula, so none was compared."], "structure": {"cell": {"a": 4.783, "b": 10.232, "c": 13.065}, "sites": [["Ca", "2a", 0, 0, 0], ["Ca", "4i", 0, 0, 0.3042], ["Pd", "4h", 0, 0.1563, 0.5], ["Pd", "8l", 0, 0.2755, 0.1196], ["Bi", "2d", 0.5, 0, 0.5], ["Bi", "8l", 0, 0.3429, 0.3338]], "relaxed_in": "r²SCAN", "before_relaxation": {"source": "a calculated one from the Alexandria database", "space_group": "Immm", "cell": {"a": 4.875, "b": 10.27, "c": 13.085}, "sites": [["Ca", "2a", 0, 0, 0], ["Ca", "4i", 0, 0, 0.3031], ["Pd", "4h", 0, 0.1546, 0.5], ["Pd", "8l", 0, 0.2731, 0.1187], ["Bi", "2d", 0.5, 0, 0.5], ["Bi", "8l", 0, 0.3418, 0.334]]}}, "values": {"formation_energy_eV_per_atom": -0.6, "energy_above_hull_meV_per_atom": 26, "cohesive_energy_eV_per_atom": 3.62, "band_gap_eV": 0.0, "states_at_fermi_level_per_eV_per_atom": 0.41, "unenhanced_sommerfeld_coefficient_mJ_per_K2_per_mol_of_atoms": 0.98, "density_g_per_cm3": 9.37, "volume_Å3_per_atom": 22.84, "magnetic_order": "none", "formation_energy_with_spin_orbit_eV_per_atom": -0.559, "band_gap_with_spin_orbit_eV": 0.0, "states_at_fermi_level_with_spin_orbit_per_eV_per_atom": 0.43, "dimensions_of_bonding": 3, "is_polar": false, "nearest_neighbours_Å": {"Pd–Bi": 2.75, "Ca–Pd": 3.02}, "neighbours": {"Ca1": "4 Pd at 3.22 Å, 8 Bi at 3.61 Å and 2 Ca at 3.98 Å", "Ca2": "8 Pd (2 at 3.02, 4 at 3.46 and 2 at 3.71 Å, the nearest two 64° apart), 8 Bi (4 at 3.40, 2 at 3.50 and 2 at 3.53 Å) and 1 Ca at 3.98 Å", "Pd1": "4 Bi (2 at 2.88 and 2 at 2.89 Å), 5 Pd (4 at 2.94 and 1 at 3.20 Å) and 2 Ca at 3.02 Å", "Pd2": "4 Bi (2 at 2.75, 1 at 2.78 and 1 at 2.88 Å), 3 Pd (2 at 2.94 and 1 at 3.13 Å) and 4 Ca (1 at 3.22, 2 at 3.46 and 1 at 3.71 Å)", "Bi1": "8 Pd (4 at 2.78 and 4 at 2.88 Å) and 4 Ca at 3.50 Å", "Bi2": "4 Pd (2 at 2.75, 1 at 2.88 and 1 at 2.89 Å), 1 Bi at 3.21 Å and 5 Ca (2 at 3.40, 1 at 3.53 and 2 at 3.61 Å)"}, "lowest_mixture_of_other_formulas": [{"formula": "CaPdBi", "space_group": "Pnma", "share_of_atoms": 0.643, "formation_energy_eV_per_atom": -0.82, "structure_is_from": "the Materials Project"}, {"formula": "PdBi", "space_group": "P6_3/mmc", "share_of_atoms": 0.191, "formation_energy_eV_per_atom": -0.298, "structure_is_from": "the Materials Project"}, {"formula": "Pd5Bi2", "space_group": "C2/m", "share_of_atoms": 0.167, "formation_energy_eV_per_atom": -0.256, "structure_is_from": "the Materials Project"}], "energy_above_that_mixture_meV_per_atom": 26}, "notes_on_the_results": {"notes": ["The relaxed crystal is itself among the listed phases, one from Alexandria.", "No lower state came from starting with parallel spins."]}, "run_times": {"relaxation_and_ground_state": ["The learned potential PET-MAD, first guess at the structure, which DFT may not use (14 atoms): 11 s on 4 vCPUs (AMD EPYC).", "r²SCAN single point, 2 runs (14 atoms): 14 s (135 k-points, light settings) and 26 s (45 k-points, spin-polarised) on 4 vCPUs (AMD EPYC).", "r²SCAN single point, 3 runs (14 atoms): from 11 s to 13 s (both of those: 135 k-points, spin-polarised, light settings) on 16 vCPUs (AMD EPYC), summing to 36 s.", "r²SCAN relaxation (14 atoms, 135 k-points, 6 steps): 18 s on 16 vCPUs (AMD EPYC).", "r²SCAN single point with band energies (14 atoms, 135 k-points, bands at 148 k-points): 23 s on 16 vCPUs (AMD EPYC).", "r²SCAN single point with density of states (14 atoms, 81 k-points, 648-point k-mesh for the density of states): 19 s on 16 vCPUs (AMD EPYC).", "r²SCAN+SOC single point with density of states (14 atoms, 81 k-points, 648-point k-mesh for the density of states): 61 s on 16 vCPUs (AMD EPYC).", "Together these used 45 vCPU-minutes."]}}